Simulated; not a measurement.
{"formula": "In2O3", "space_group": "Ia-3", "property": "point defect", "of": {"defect": "Zr on In's site", "site": ["In", "24d", 0.2839, 0, 0.25]}, "method": {"name": "r²SCAN supercell at one k-point, searched from several starting structures in PBEsol, corrected for its size, and set against HSE06's band edges, with the energies of the states that are stable or nearly so from a larger supercell of 160 atoms", "program": "VASP 6.6.1, with our DFT code for the band edges and the permittivity, and pydefect 0.10.1 for the correction", "known_error": "Twenty donors' levels were 0.15 eV from measured ones on average, but the seven deeper than 0.1 eV were 0.4 off and the worst 1.4; formation energies were 0.5 eV off for Schottky and Frenkel pairs, nearly all in halides, and a like calculation of neutral oxygen vacancies was 0.8 eV off; those tests had no larger supercell."}, "notes": ["Where Zr has a partly filled d or f shell, its levels are less sure, since r²SCAN misplaces such a shell.", "O₂ is taken as no richer than at 1000 K and 1 bar, and all else is at 0 K.", "A DX centre isn't ruled out, since the search has missed that deep state of charge −1 in other such donors. Only the nearest neighbours are listed, so longer bonds may be left out. An element's sites are numbered in the order in which the structure lists them. HSE06 often makes so wide a gap too narrow, by a few tenths of an eV or, in the widest, by over 2 eV, so levels may lie further from one edge or both than is given, and one just inside the true gap may be missed. The edges' error also passes into the formation energies of charged states, and of those with a shallow or localised carrier.", "The remaining notes are on the crystal's structure and ground state.", "The gap of an oxide of Zn, Cd, In or tetravalent Sn in r²SCAN is often half the real one."], "caution": "Some of these results are doubtful; see the notes after them.", "structure": {"cell": {"a": 10.158}, "sites": [["In", "8a", 0, 0, 0], ["In", "24d", 0.2839, 0, 0.25], ["O", "48e", 0.0954, 0.1402, 0.6321]], "relaxed_in": "r²SCAN", "starting_structure": "a measured one from the Crystallography Open Database"}, "values": {"host_band_gap_eV": 2.6, "stable_charges": [1, 0], "transition_levels": [{"charges": "+1/0", "above_valence_band_eV": 2.57, "below_conduction_band_eV": 0.03, "kind": "shallow donor"}], "formation_energy_with_fermi_level_at_valence_band_top_eV": {"+1": -2.82, "0": -0.25}, "formation_energy_with_fermi_level_in_mid_gap_eV": -1.52, "growth_for_these_energies": {"favours_the_defect": "most", "chemical_potentials_from_elements_at_0_K_eV": {"Zr": -5.09, "In": -0.03}, "in_equilibrium_with": ["solid InO from Alexandria", "solid ZrO₂ from the Materials Project"]}}, "ground_state": {"method": "r²SCAN", "program": "our DFT code", "energy_above_hull_meV_per_atom": 0, "magnetic_order": "none"}, "notes_on_the_results": {"notes": ["Its formation energy is below zero at every Fermi level, so either the crystal takes up this defect in bulk, or a competing phase that would limit it isn't listed.", "Charges from +1 to −1 were calculated, in a supercell of 80 atoms whose images lie 10.2 Å apart. There, at one mean-value k-point, away from Γ, VASP relaxed 18 defect structures with PBEsol, and then, with r²SCAN, the best at each charge that the defect held. A relaxation stops, often at its first step in the second functional, once it is predicted to gain under 4 meV more in the first or 8 meV in the second, and that gain is counted. One that runs out of steps may have up to 50 meV left. The size correction (after Kumagai and Oba) uses a static permittivity of 10.5. Each of two sites of In had its own search through the charges. The numbers here are for the site In2, on which the defect costs least in r²SCAN, to within 0.05 eV, at a charge of +1.", "Aligned by the mean electrostatic potential, HSE06's valence-band top lies 0.72 eV below r²SCAN's, and its conduction-band bottom 0.21 eV above r²SCAN's, whose gap is 1.66 eV with the supercell's settings. Unless it is said below, a deep level stays put while those edges move, so its depth changes by that edge's shift.", "With r²SCAN, VASP also relaxed the states that are stable or nearly so in a larger supercell, of 160 atoms whose images lie 14.4 Å apart, and corrected them likewise. That changed their energies by −0.01 eV at +1. The results include those changes, while the structures and any other state's energy are the first cell's. Counting from the valence-band top, the first cell alone gave (+1/0) shallow, about 0.026 eV from the conduction-band bottom by a hydrogen-like model.", "The level (+1/0) is shallow: no deeper state of its electron was found by a search that began in PBEsol, and a hydrogen-like model with a calculated band mass of 0.21 free-electron masses binds it by roughly 0.026 eV.", "At a charge of +1, it has 6 O at 2.08 to 2.20 Å, where In had 6 O at 2.14 to 2.23 Å.", "The levels on the other site are only for information, and are from r²SCAN's energies in the first supercell, counted from HSE06's valence-band top. On In1 it costs 0.20 eV more in mid-gap, and has (+1/0) shallow, about 0.026 eV from the conduction-band bottom by a hydrogen-like model."]}, "run_times": {"this_property": ["Our DFT code, r²SCAN single point (40 atoms, 3×3×3 k-mesh): 7 s on 4 vCPUs (AMD EPYC).", "Our DFT code, HSE06 single point with band energies (40 atoms, 3×3×3 k-mesh, bands at 4 k-points): 1.7 min on 32 vCPUs (AMD EPYC).", "Our DFT code, r²SCAN single point with band energies (40 atoms, 32 k-points, bands at 4 k-points): 18 s on 4 vCPUs (AMD EPYC).", "Our DFT code, r²SCAN DFPT Γ-point phonons, permittivity and Born charges with their ground state (40 atoms, 3×3×3 k-mesh, 3×3×3 k-mesh for the density and further k-points of its own for the field's response): 2.6 min on 16 vCPUs (AMD EPYC).", "pydefect, finite-size charge corrections, 17 runs: 2 s each on 4 vCPUs, summing to 34 s.", "Its runs, timed or not, include those on the perfect crystal, and any on an element, but not those behind its hull of competing phases."]}}